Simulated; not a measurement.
{"formula": "Sr3OsO6", "space_group": "P-1", "property": "lattice thermal conductivity", "of": {"temperature_K": 300}, "method": {"name": "harmonic phonons by finite displacements in r²SCAN", "program": "Our DFT code for the forces and phonopy 4.13 for the interpolation, with our own scripts for the force constants and sums", "known_error": "In our tests of r²SCAN, 11 of 136 crystals with a measured structure had an imaginary mode, and in 7 crystals whose lowest mode was at 20i to 73i cm⁻¹, VASP's lay within 9 cm⁻¹ of it."}, "notes": ["The electrons are smeared by 0.15 eV, which weakens any anomaly that comes from the Fermi surface.", "The k-points can move a metal's low modes far: in our tests a denser mesh raised one by half in one metal, and made a large imaginary one real in another.", "The spectrum is that of this magnetic state, and weak moments that the real metal lacks could hide an instability.", "Wavevectors q are in the reciprocal axes of the conventional cell.", "The values leave out spin–orbit coupling.", "The remaining notes are on the crystal's structure and ground state.", "Without a U, r²SCAN can turn an insulating oxide or halide with moments into a metal.", "The magnetic orders were compared without spin–orbit coupling, which is strong on Os, and can change which is lowest.", "r²SCAN can give a metal moments that are too large, or that the real one lacks, and can choose the wrong order."], "caution": "Some of these results are doubtful; see the notes after them.", "values": {"conductivity_W_per_m_K": null}, "structure": {"cell": {"a": 5.825, "b": 5.846, "c": 5.914, "alpha": 90.05, "beta": 118.63, "gamma": 119.01}, "sites": [["Sr", "1a", 0, 0, 0], ["Sr", "2i", 0.4953, 0.2598, 0.7248], ["Os", "1g", 0, 0.5, 0.5], ["O", "2i", 0.0238, 0.7999, 0.362], ["O", "2i", 0.0687, 0.6798, 0.816], ["O", "2i", 0.4542, 0.6741, 0.6787]], "relaxed_in": "r²SCAN", "starting_structure": "a calculated one from the Open Quantum Materials Database"}, "ground_state": {"method": "r²SCAN", "program": "our DFT code", "energy_above_hull_meV_per_atom": 30, "magnetic_order": "antiferromagnetic"}, "notes_on_the_results": {"notes": ["No conductivity was calculated, since the Boltzmann equation needs every phonon to be real.", "There are imaginary modes at 3 of the 8 wavevectors that were calculated. The lowest calculated mode is 45i cm⁻¹ at q = (1/2, 1/2, 1/2). It has 60% of its kinetic energy on Sr and 40% on O. O moves furthest. So in r²SCAN the crystal would distort at 0 K, but that functional can invent such a mode in a magnetic metal. In our test it gave a stable ferromagnet (hcp Co) a mode of about 250i cm⁻¹ in two codes, where PBEsol has a real one at 266 cm⁻¹.", "The remaining notes are on the crystal's structure and ground state.", "The crystal lies 30 meV per atom above another structure of this formula, one built by analogy with a form of Sr₃TeO₆, in space group P-1 too but with its atoms arranged differently.", "Spin–orbit coupling takes the ground state's density of states at the Fermi level from 0.20 to 0.01 per eV per atom."]}, "run_times": {"this_property": ["Our DFT code, r²SCAN single point, 215 runs (spin-polarised): from 20 s (20 atoms, 192 k-points) to 6.0 min (40 atoms, 250 k-points) on 16 vCPUs, summing to 5.7 h.", "phonopy, phonon spectrum and thermal properties from given force constants (10 atoms): 3 s on 4 vCPUs (Intel Xeon).", "phonopy, phonon density of states from given force constants (10 atoms): 3 s on 4 vCPUs (Intel Xeon).", "Together these used 91 vCPU-hours."]}}